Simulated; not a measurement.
{"property": "XPS core-level shifts at a defect", "host": "α-Al₂O₃", "formula": "Al2O3", "space_group": "R-3c", "defect": "C on a site of O next to Hf on a site of Al", "symbol": "C_O–Hf_Al(+1)", "charge": 1, "series": ["Core-level shifts of C in α-Al₂O₃", "Core-level shifts of Hf in α-Al₂O₃", "Core-level shifts of the host's atoms around a guest on a site of O next to Hf on a site of Al in α-Al₂O₃"], "method": "Every value is calculated by DFT, and not measured, in the plane-wave PAW program VASP 6.6.1. The cell has 190 sites, on a lattice from r²SCAN in our DFT code, with one mean-value k-point, a cutoff of 410 eV and the PAW files Al_GW, C, Hf_sv_GW and O. The start is the lowest state of this charge in an earlier search of many sites, shapes and spins, in r²SCAN and HSE06. Its relaxation is in the meta-GGA r²SCAN, as a closed shell. That state's bonds, charges and core levels are used to choose at most three atoms, within 5.5 Å of the defect. On that structure, r²SCAN, the screened hybrid HSE06 and the GGA PBEsol give each one's binding energy as the difference of two total energies (ΔSCF), without and with a whole core hole. Its electron leaves the cell, the valence electrons relax, and the atoms and the other core electrons are held. The hole has no spin, and there is no spin–orbit coupling. Such an energy holds a constant of the PAW file, so only its shift is given, from a reference in the same supercell. Our own code aligns each cell with the perfect one by its far atoms' core levels, and takes out the potential of a charged defect's images, as Kumagai and Oba's point charges (Phys. Rev. B 89, 195205) in the crystal's calculated static permittivity. Bader charges are from critic2, with the smooth valence density summed in the whole density's basins, so they can differ from all-electron ones. The warm-ups start from neutral atoms' density, which in a charged cell draws a harmless warning from VASP's mixer (BRMIX).", "definitions": "A positive shift is to a higher binding energy. It's that between two peaks of one sample, with one Fermi level, in the limit of few defects. A defect that moves the Fermi level also moves all the peaks together, which isn't counted. A charged defect's own potential is counted, with no screening by free carriers or by a nearby defect of the other sign. The initial-state part is from the Kohn–Sham core level in the ground state, and the screening part is the rest, which is negative where the electrons screen the hole better than at the reference. The final state is the one that an SCF with a closed shell reached, and there are no satellites, widths or intensities. Few atoms lie beside a dilute defect, so a shift doesn't show that its peak could be seen. A small v is a vacancy.", "lab_check": "This method missed its lab check, whose mark was a mean miss of 25%. On 36 shifts of a host's atom with one or two known bonds changed, r²SCAN's mean miss was 0.63 eV, or 56% of the measured shifts' mean size (59% in HSE06 and 52% in PBEsol). Of the 34 that were measured at 0.3 eV or more, it gave 33 the right sign and 1 almost no shift, but it gave the smaller shift of Si–H in silicon the wrong sign. All are lines of O, C, Si, Ge or As, so no metal's line was checked, and none was measured at a lone defect in a bulk crystal. They are of the same bond at a surface, at an interface or in a film, where its strain, screening and charge differ. Our shift was too large in 13 of the 14 where our defect was charged (mostly O–H), and too small in 15 of the 22 where it was neutral. On 6 shifts between two forms of a guest, mostly in heavily doped or implanted samples, r²SCAN's mean miss was 2.55 eV (89%), with every sign right. Most of that miss is from two shifts in SiO₂ between forms of opposite charge, which it made about 2.5 times too large.", "known_error": "In our tests in r²SCAN, a cell about twice as large moved 35 shifts at 16 charged defects by a mean 0.02 eV (1.5% of their mean size) and at most 0.08, and 12 shifts at 6 neutral ones by a mean 0.04 eV (6%) and at most 0.15, at a deep defect in silicon. A cutoff of 600 eV with harder PAW files for the light elements moved 20 shifts by a mean 0.01 eV (0.7%). Like atoms' core levels in the perfect cells differ by up to 0.04 eV, and mostly by under 0.01, so a shift of under 0.1 eV means little. Searching 61 defects again, with three times the random moves, found a lower state at 7 of their 183 stable charges (4%).", "notes": ["In our tests on a few gas molecules, this PAW file for Hf, with its frozen core, made Hf 4f shifts from the HfO₂ molecule's line about 0.3 eV (19%) larger than all-electron ΔSCF's in PySCF."], "lines": [{"line": "C 1s", "atom": "C1", "which": "the defect's own C", "neighbours_in_r²SCAN": "1 O at 1.73 Å, 3 Al at 1.97 to 2.01 Å and 1 Hf at 2.17 Å", "Bader_charge_in_r²SCAN_e": -1.55, "against": "the line of C_Al(+1) in the same crystal", "note": "With the hole in the reference the lowest empty level lies only 0.16 eV in r²SCAN and 0.14 eV in PBEsol above the highest filled one, at this k-point. So some charge may have fallen towards that hole, or another final state may lie close by, and this shift is less sure.", "shift_eV": {"r²SCAN": -8.46, "HSE06": -8.65, "PBEsol": -7.74}, "agreement_between_methods": "The three methods agree on the sign. They span 0.91 eV, or 11% of their mean size.", "parts_in_r²SCAN_eV": {"initial_state": -7.79, "screening": -0.67}, "alignment_and_images_included_in_r²SCAN_eV": 0.11, "reference_sites_in_r²SCAN": [{"neighbours": "3 O at 1.30 Å", "Bader_charge_e": 2.31}]}, {"line": "Hf 4f", "atom": "Hf2", "which": "the defect's own Hf", "neighbours_in_r²SCAN": "5 O at 1.97 to 2.20 Å and 1 C at 2.17 Å", "Bader_charge_in_r²SCAN_e": 2.48, "against": "the line of Hf_Al(+1) in the same crystal", "shift_eV": {"r²SCAN": -0.9, "HSE06": -0.86, "PBEsol": -0.85}, "agreement_between_methods": "The three methods agree on the sign. They span 0.05 eV, or 6% of their mean size.", "parts_in_r²SCAN_eV": {"initial_state": -0.64, "screening": -0.26}, "alignment_and_images_included_in_r²SCAN_eV": -0.02, "reference_sites_in_r²SCAN": [{"neighbours": "6 O at 1.97 to 2.12 Å", "Bader_charge_e": 2.6}]}, {"line": "O 1s", "atom": "O5", "which": "the O whose bonds the defect changes most, or one of several such, which is on or near a site of its own, 2.0 Å from the nearest part of the defect", "neighbours_in_r²SCAN": "3 Al at 1.81 to 2.12 Å and 1 Hf at 1.97 Å", "Bader_charge_in_r²SCAN_e": -1.54, "against": "the line of O in the perfect crystal", "shift_eV": {"r²SCAN": 0.28, "HSE06": 0.32, "PBEsol": 0.27}, "agreement_between_methods": "The three methods agree on the sign. They span 0.05 eV, or 17% of their mean size.", "parts_in_r²SCAN_eV": {"initial_state": 0.53, "screening": -0.25}, "alignment_and_images_included_in_r²SCAN_eV": 0.4, "reference_sites_in_r²SCAN": [{"neighbours": "4 Al at 1.86 to 1.97 Å", "Bader_charge_e": -1.67}]}], "structure_in_r²SCAN": {"shape": "One C lies 0.42 Å from a 4-fold site of O, with 1 O at 1.73 Å, 3 Al at 1.97 to 2.01 Å and 1 Hf at 2.17 Å. One Hf lies on a 6-fold site of Al, with 5 O at 1.97 to 2.20 Å and 1 C at 2.17 Å. Those two atoms are 2.17 Å apart. Of the host's other atoms, these have drawn apart: Al–O from 1.97 to 2.71 Å.", "largest_force_eV_per_Å": 0.03, "triplet_above_the_closed_shell_at_this_structure_and_k_point_eV": 2.53, "nearest_and_most_shifted_atoms": {"columns": "atom, x, y and z (Å from the defect's middle), Bader charge (e), and initial-state shift (eV; Al 2p, C 1s, Hf 4f and O 1s) from its own site in the perfect crystal, or for one of the defect's own atoms from its reference", "rows": ["C1 -0.437 0.554 0.823 -1.55 -7.79", "Hf2 0.438 -0.554 -0.823 +2.48 -0.64", "O3 -0.999 -0.312 2.216 -1.39 +1.81", "Al4 -2.015 0.850 -0.312 +2.47 -0.19", "O5 -1.294 -0.508 -1.768 -1.54 +0.53", "Al6 0.815 -0.529 1.902 +2.48 +0.07", "Al7 0.519 2.215 1.429 +2.47 -0.11", "O8 1.525 0.924 -1.647 -1.56 +0.75", "O9 1.328 -2.184 -1.669 -1.56 +0.54", "O10 -0.156 -2.029 0.531 -1.56 +0.17", "O11 2.138 -0.582 0.568 -1.62 +0.59", "O12 -0.908 2.287 2.767 -1.67 +0.06", "O13 1.361 0.948 2.772 -1.67 +0.19", "O14 -2.843 -0.619 0.465 -1.67 +0.22", "O15 -2.632 2.347 0.512 -1.68 +0.22", "Al16 -1.815 -1.936 1.305 +2.51 +0.47", "O17 1.511 -1.961 2.704 -1.67 +0.54", "O18 -3.225 -1.911 2.688 -1.67 +0.56", "O19 -1.103 -3.136 2.701 -1.67 +0.58", "O20 -2.517 -0.475 4.773 -1.67 +0.56"]}, "references": {"C_Al(+1)": "One C lies 0.86 Å from a 6-fold site of Al, with 3 O at 1.30 Å.", "Hf_Al(+1)": "One Hf lies on a 6-fold site of Al, with 6 O at 1.97 to 2.12 Å."}, "primitive_cell_Å": ["-4.7596 0.0000 0.0000", "2.3798 -4.1219 0.0000", "-2.3798 1.3740 4.3321"], "supercell_matrix": [[-2, -3, -1], [0, 2, -1], [3, 0, -1]], "nearest_image_Å": 12.7}, "run_times": ["r²SCAN relaxation in VASP, with core levels and a triplet's single point, 3 runs (190 atoms): 558 to 1,525 s each on 16 vCPUs (AMD EPYC).", "r²SCAN relaxation of the perfect cell in VASP, with core levels and Bader charges (190 atoms): 284 s on 16 vCPUs (AMD EPYC).", "r²SCAN single point in VASP, and its Bader charges in critic2, 4 runs (190 atoms): 224 to 267 s each on 16 vCPUs (AMD EPYC).", "r²SCAN single points without a core hole and with each, in VASP, from a semilocal warm-up, 4 runs (190 atoms): 305 to 1,362 s each on 16 vCPUs (AMD EPYC, Intel Xeon).", "HSE06 single point without a core hole, in VASP, from a semilocal warm-up, 4 runs (190 atoms): 979 to 1,500 s each on 16 vCPUs (AMD EPYC).", "HSE06 single point with a core hole, in VASP, from a semilocal warm-up, 6 runs (190 atoms): 828 to 1,529 s each on 16 vCPUs (AMD EPYC, Intel Xeon).", "PBEsol single points without a core hole and with each, in VASP, from a semilocal warm-up, 4 runs (190 atoms): 150 to 555 s each on 16 vCPUs (AMD EPYC).", "PBEsol single point without a core hole, in VASP, from a semilocal warm-up (190 atoms): 63 s on 16 vCPUs (Intel Xeon)."]}